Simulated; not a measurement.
{"formula": "Zr5Si3", "space_group": "P6_3/mcm", "property": "sound speeds, the Debye temperature, and rough estimates of the thermal conductivity", "method": {"name": "Christoffel's equation for sound, starting from the crystal as relaxed in r²SCAN", "program": "VASP 6.6.1", "run_in": "r²SCAN", "by_quantity": ["Debye temperature, longitudinal speed of sound, transverse speed of sound: r²SCAN, from the elastic constants"], "in_general": "The elastic constants, from strained cells in the ground state's own method, give the speeds and the Debye temperature. Cahill's model gives the conductivity of a glass, and Slack's formula a rough one for the crystal, with no scattering calculated and the anharmonicity guessed from Poisson's ratio. In our test on 51 measured crystals, with r²SCAN's elastic constants, Slack's was typically off by a factor of 2.6, either way. The ground state's own program gives the stresses. Our own scripts fit the elastic constants to them, and apply the published formulas."}, "structure": {"cell": {"a": 7.997, "c": 5.572}, "sites": [["Zr", "4d", "1/3", "2/3", 0], ["Zr", "6g", 0.2543, 0, 0.25], ["Si", "6g", 0.6114, 0, 0.25]], "relaxed_in": "r²SCAN", "starting_structure": "a measured one from the Crystallography Open Database"}, "values": {"longitudinal_sound_speed_of_a_polycrystal_in_km/s": 6.57, "shear_sound_speed_of_a_polycrystal_in_km/s": 3.9, "Debye_mean_of_the_sound_speeds_in_km/s": 4.32, "highest_sound_speed_in_any_direction_in_km/s": 6.8, "lowest_sound_speed_in_any_direction_in_km/s": 3.76, "acoustic_impedance_of_a_polycrystal_in_MRayl": 38.2, "Debye_temperature_from_the_elastic_constants_in_K": 479, "least_lattice_thermal_conductivity_at_300_K_by_Cahill's_model_in_W/(m_K)": 0.96, "lattice_thermal_conductivity_at_300_K_by_Slack's_formula_in_W/(m_K)": null}, "notes_on_the_results": {"notes": ["Sound, from the elastic constants by VASP's r²SCAN: in a polycrystal 6.57 km/s lengthwise and 3.90 in shear, from a bulk modulus of 133 GPa, a shear modulus of 88.5 GPa and a density of 5.81 g/cm³. Its acoustic impedance is 38.2 MRayl.", "The three waves' speeds in km/s are 6.80, 3.89 and 3.76 along a; 6.50, 3.76 and 3.76 along c. Over all directions they range from 3.76 to 6.80.", "Debye temperature: 479 K, from a mean speed of 4.32 km/s, which is over the single crystal's directions and weights the slowest waves most.", "Cahill's model gives 0.96 W/(m K) at 300 K for the conductivity that its lattice would have as a glass, which is roughly the least that it could have.", "In r²SCAN it is a metal, whose electrons carry and scatter heat, so Slack's estimate is left out."]}, "run_times": {"this_calculation": ["The learned potential PET-OMat, finite-difference Hessian to precondition DFT's relaxation, 4 runs (16 atoms): 10 s each on 4 vCPUs (Intel Xeon), summing to 40 s.", "VASP, r²SCAN relaxation in a fixed cell for the elastic constants, 2 runs (16 atoms, 704 k-points, 3 steps): 13 to 17 min each on 16 vCPUs.", "VASP, r²SCAN relaxation in a fixed cell for the elastic constants, 2 runs (16 atoms, 704 k-points, 4 steps): 35 to 54 min each on 32 vCPUs.", "Together these used 55 vCPU-hours."]}}